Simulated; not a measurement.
{"material": "amorphous Zr₁O₁.₄₅N₀.₃₆ on InGaSb₂", "family": "amorphous insulators on silicon, germanium and other cubic channels", "design": {"channel": "InGaSb2", "host": "Zr", "guest": null, "share": 0.4, "nitrogen": 0.2}, "what": "one periodic stack of amorphous Zr₁O₁.₄₅N₀.₃₆ and InGaSb₂(001), with two interfaces", "formula": "Ga24In24Zr59N24O94Sb40", "method": "A stack is periodic, with two abrupt interfaces on InGaSb₂(001), and has no native oxide, interlayer, hydrogen or fixed charge. Both of the channel's faces end in Ga and In. The insulator has just enough extra anions to take the electrons of the faces' cut bonds. The channel is an unstrained, ordered cell of eight atoms, and not a random alloy. The insulator was melted and quenched between the faces by the learned potential PET-MAD, with every mass set to 25 u, under restraints that keep the channel whole, its back bonds free of anions, the anions apart and the film unpolarised. Then r²SCAN relaxed it for up to about eight steps at one k-point, with the channel's inner planes held, and lined up the two sides by the potentials at their atoms. The insulator's edges are medians over 6 cells of the glass alone, which PET-MAD quenched and r²SCAN relaxed. They are from PBE0 with 1/ε∞ of exact exchange, in one snapshot of PET-MAD's zero-point and 300 K vibrations. The channel's edges are HSE06's at r²SCAN's lattice, with the valence edge raised as spin–orbit coupling raises r²SCAN's. The code is our DFT code, but for the channel's lattice and spin–orbit shift and the glass's ε∞, which are VASP's.", "check_against_measurements": {"summary": "This method failed its check, against internal photoemission from one group on 12 channels and photoemission from seven groups on silicon. Between channels, a change in the insulator's conduction edge over the channel's valence edge was 0.68 eV off (root mean square), where 0.5 was allowed and predicting no change gives 0.70. A change of insulator was 0.69 eV off for electrons, against 0.64, and 0.87 for holes, against 0.92. Without silica, both were about twice as far off as predicting no change. Against internal photoemission, the conduction edges of insulators other than silica lay 0.5 eV too low on silicon, on average, and 0.5 eV too high on germanium. Barriers for holes were 0.7 eV too high on average, and Al₂O₃'s and HfO₂'s on silicon 0.9 to 2.3 eV too high. Nine of the alloy channels weren't compared, SiGe among them. The channel's gap, which the barrier for electrons subtracts, is unchecked, as are the density, the permittivity and the bonds.", "properties": {}}, "caveats": ["The potential feels no long-range field, and it sets where the ions near the interface end up, and so the interface's dipole. Melting eight pairs again in r²SCAN moved their mean barriers by up to 0.7 eV, and the standard errors leave that out.", "A stack has a gap if r²SCAN gives it over 0.3 eV at its one k-point. The others are averaged in, and the mean is unsound if they are the majority.", "By our own rule, a cell is partly crystallised if its cations' strongest Bragg peak is over half a perfect crystal's. Glassy ones have 0.15 to 0.4 of it, and some lie between.", "The hybrid's gaps of these glasses can miss those of real films by about 2 eV either way. Silica's is 9.9 eV against a measured 8.9 (Afanas'ev and Stesmans, 2000)."], "caution": "Some of these results are doubtful; see the notes after them.", "this_stack": {"electron_barrier_ev": 2.133, "hole_barrier_ev": 1.885, "r2scan_gap_at_one_k_point_ev": 0.936}, "mean_of_all_stacks": {"electron_barrier_ev": 2.057, "hole_barrier_ev": 1.962, "percent_with_a_gap": 100.0}, "partly_crystallised": false, "strongest_bragg_peak_of_the_cations": 0.264, "mean_atom_of_the_channel_faces": {"bonds_to_insulator_anions": 1.875, "bonds_to_insulator_cations": 0.125, "bonds_along_the_face": 0.0, "share_with_under_four_bonds": 0.125}, "largest_force_left_ev_angstrom": 0.098, "quench_ps": 13.8, "structure_from_learned_potential": {"lattice_angstrom": [[12.697, 0.0, 0.0], [0.0, 12.697, 0.0], [0.0, 0.0, 32.959]], "sites_fractional": [["Ga", 0.0386, 0.0408, 0.4908], ["In", 0.2424, 0.2352, 0.4734], ["Ga", 0.0231, 0.4773, 0.4839], ["In", 0.3081, 0.7871, 0.488], ["Ga", 0.5097, 0.9891, 0.4892], ["In", 0.8168, 0.3197, 0.4638], ["Ga", 0.5473, 0.5508, 0.4796], ["In", 0.7505, 0.7261, 0.4713], ["Sb", 0.1293, 0.3772, 0.4266], ["Sb", 0.4048, 0.1232, 0.4371], ["Sb", 0.1367, 0.8904, 0.4426], ["Sb", 0.3972, 0.6388, 0.4331], ["Sb", 0.6265, 0.3922, 0.4328], ["Sb", 0.9032, 0.1323, 0.4346], ["Sb", 0.629, 0.884, 0.4341], ["Sb", 0.9156, 0.6238, 0.4342], ["Ga", 0.0042, 0.2531, 0.3826], ["In", 0.2586, 0.0065, 0.3872], ["Ga", 0.014, 0.7631, 0.3879], ["In", 0.2621, 0.5137, 0.384], ["Ga", 0.5102, 0.2569, 0.3866], ["In", 0.7602, 0.0122, 0.3863], ["Ga", 0.5101, 0.7619, 0.3846], ["In", 0.7653, 0.5143, 0.3852], ["Sb", 0.1164, 0.125, 0.3371], ["Sb", 0.3836, 0.375, 0.3371], ["Sb", 0.1164, 0.625, 0.3371], ["Sb", 0.3836, 0.875, 0.3371], ["Sb", 0.6164, 0.125, 0.3371], ["Sb", 0.8836, 0.375, 0.3371], ["Sb", 0.6164, 0.625, 0.3371], ["Sb", 0.8836, 0.875, 0.3371], ["Ga", 0.0, 0.0, 0.2889], ["In", 0.25, 0.25, 0.2889], ["Ga", 0.0, 0.5, 0.2889], ["In", 0.25, 0.75, 0.2889], ["Ga", 0.5, 0.0, 0.2889], ["In", 0.75, 0.25, 0.2889], ["Ga", 0.5, 0.5, 0.2889], ["In", 0.75, 0.75, 0.2889], ["Sb", 0.1164, 0.375, 0.2408], ["Sb", 0.3836, 0.125, 0.2408], ["Sb", 0.1164, 0.875, 0.2408], ["Sb", 0.3836, 0.625, 0.2408], ["Sb", 0.6164, 0.375, 0.2408], ["Sb", 0.8836, 0.125, 0.2408], ["Sb", 0.6164, 0.875, 0.2408], ["Sb", 0.8836, 0.625, 0.2408], ["Ga", 0.0, 0.25, 0.1926], ["In", 0.25, 0.0, 0.1926], ["Ga", 0.0, 0.75, 0.1926], ["In", 0.25, 0.5, 0.1926], ["Ga", 0.5, 0.25, 0.1926], ["In", 0.75, 0.0, 0.1926], ["Ga", 0.5, 0.75, 0.1926], ["In", 0.75, 0.5, 0.1926], ["Sb", 0.1164, 0.125, 0.1445], ["Sb", 0.3836, 0.375, 0.1445], ["Sb", 0.1164, 0.625, 0.1445], ["Sb", 0.3836, 0.875, 0.1445], ["Sb", 0.6164, 0.125, 0.1445], ["Sb", 0.8836, 0.375, 0.1445], ["Sb", 0.6164, 0.625, 0.1445], ["Sb", 0.8836, 0.875, 0.1445], ["Ga", 0.005, 0.9942, 0.0957], ["In", 0.2601, 0.2397, 0.0943], ["Ga", 0.9907, 0.5054, 0.098], ["In", 0.246, 0.7572, 0.0954], ["Ga", 0.4934, 0.0004, 0.0917], ["In", 0.743, 0.2578, 0.0959], ["Ga", 0.5016, 0.4939, 0.0974], ["In", 0.7418, 0.7587, 0.094], ["Sb", 0.1045, 0.3674, 0.054], ["Sb", 0.3832, 0.1262, 0.0365], ["Sb", 0.1198, 0.8789, 0.0408], ["Sb", 0.369, 0.6091, 0.0537], ["Sb", 0.5965, 0.3627, 0.0448], ["Sb", 0.8757, 0.1182, 0.0518], ["Sb", 0.595, 0.8635, 0.0415], ["Sb", 0.8786, 0.6273, 0.048], ["Ga", 0.9811, 0.2551, 0.0082], ["In", 0.2316, 0.0194, 0.9831], ["Ga", 0.0249, 0.7211, 0.9994], ["In", 0.2009, 0.5174, 0.0078], ["Ga", 0.521, 0.2313, 0.9798], ["In", 0.7126, 0.0265, 0.006], ["Ga", 0.474, 0.7061, 0.9965], ["In", 0.7076, 0.5219, 0.0078], ["N", 0.0357, 0.1719, 0.881], ["O", 0.8186, 0.9917, 0.9484], ["N", 0.9789, 0.2514, 0.9535], ["O", 0.4664, 0.4712, 0.5171], ["Zr", 0.8575, 0.366, 0.5626], ["O", 0.5834, 0.5961, 0.5921], ["N", 0.4479, 0.0481, 0.7751], ["O", 0.9098, 0.3355, 0.6644], ["O", 0.5487, 0.0464, 0.539], ["O", 0.2723, 0.8061, 0.6795], ["N", 0.1574, 0.6655, 0.7318], ["O", 0.7197, 0.7874, 0.8327], ["O", 0.1165, 0.6952, 0.8922], ["Zr", 0.3886, 0.3923, 0.8006], ["O", 0.4751, 0.9152, 0.8476], ["Zr", 0.1312, 0.71, 0.6742], ["Zr", 0.5673, 0.4295, 0.5712], ["O", 0.5574, 0.1547, 0.8811], ["Zr", 0.0483, 0.327, 0.9031], ["Zr", 0.5587, 0.3283, 0.8852], ["Zr", 0.5677, 0.1638, 0.7644], ["O", 0.2433, 0.3311, 0.528], ["O", 0.1619, 0.1017, 0.8216], ["Zr", 0.3138, 0.1345, 0.7953], ["Zr", 0.0878, 0.8307, 0.8514], ["Zr", 0.3447, 0.6561, 0.5971], ["Zr", 0.4409, 0.7585, 0.6788], ["Zr", 0.2812, 0.6877, 0.7728], ["O", 0.9113, 0.3487, 0.8624], ["Zr", 0.3038, 0.4804, 0.5266], ["Zr", 0.4648, 0.9308, 0.577], ["Zr", 0.1842, 0.0983, 0.886], ["Zr", 0.9577, 0.108, 0.9264], ["O", 0.4255, 0.6068, 0.6485], ["N", 0.3936, 0.6514, 0.7259], ["O", 0.0331, 0.8207, 0.699], ["Zr", 0.8799, 0.6144, 0.6246], ["Zr", 0.8172, 0.2161, 0.832], ["Zr", 0.2362, 0.0618, 0.6226], ["Zr", 0.7409, 0.8933, 0.6242], ["Zr", 0.0367, 0.7423, 0.7641], ["Zr", 0.5189, 0.0338, 0.6806], ["O", 0.9439, 0.4611, 0.9227], ["O", 0.9737, 0.241, 0.5603], ["Zr", 0.1162, 0.6643, 0.5576], ["Zr", 0.9376, 0.4478, 0.8082], ["Zr", 0.3667, 0.5082, 0.697], ["O", 0.3101, 0.4149, 0.7418], ["O", 0.7109, 0.4267, 0.5528], ["O", 0.8034, 0.7847, 0.529], ["O", 0.2587, 0.2838, 0.7973], ["O", 0.7163, 0.1359, 0.789], ["O", 0.5694, 0.9662, 0.9152], ["N", 0.7056, 0.6001, 0.7701], ["N", 0.145, 0.7137, 0.8109], ["O", 0.9637, 0.0355, 0.7254], ["Zr", 0.5539, 0.3234, 0.6832], ["O", 0.794, 0.4987, 0.8319], ["Zr", 0.1597, 0.3615, 0.7571], ["O", 0.6453, 0.2039, 0.6499], ["Zr", 0.4582, 0.5826, 0.851], ["Zr", 0.8027, 0.0548, 0.744], ["O", 0.4029, 0.3585, 0.6643], ["Zr", 0.6939, 0.8351, 0.7178], ["O", 0.06, 0.9036, 0.7898], ["O", 0.0957, 0.0959, 0.5918], ["Zr", 0.9744, 0.6106, 0.9129], ["O", 0.0841, 0.7997, 0.5321], ["Zr", 0.8405, 0.8478, 0.9223], ["Zr", 0.2765, 0.9461, 0.7095], ["N", 0.4568, 0.3042, 0.9364], ["N", 0.4092, 0.4125, 0.8636], ["O", 0.3474, 0.0477, 0.67], ["O", 0.5826, 0.813, 0.7641], ["O", 0.1823, 0.9341, 0.8708], ["O", 0.9674, 0.6795, 0.5772], ["O", 0.1575, 0.454, 0.8908], ["Zr", 0.8164, 0.6614, 0.8269], ["Zr", 0.6722, 0.4294, 0.7875], ["Zr", 0.6695, 0.7151, 0.5621], ["N", 0.9462, 0.9941, 0.5303], ["Zr", 0.6093, 0.8477, 0.8741], ["O", 0.3123, 0.6199, 0.8781], ["Zr", 0.9778, 0.9605, 0.672], ["O", 0.7653, 0.5506, 0.6682], ["Zr", 0.4545, 0.8921, 0.7843], ["Zr", 0.5451, 0.6433, 0.7581], ["O", 0.9442, 0.8977, 0.8785], ["Zr", 0.1299, 0.2338, 0.5646], ["Zr", 0.0667, 0.0633, 0.7766], ["N", 0.3446, 0.4819, 0.5835], ["O", 0.6945, 0.3155, 0.9165], ["O", 0.9186, 0.1058, 0.6431], ["O", 0.8191, 0.741, 0.716], ["O", 0.5343, 0.4879, 0.7029], ["O", 0.9916, 0.5668, 0.8511], ["O", 0.9174, 0.4689, 0.6027], ["Zr", 0.786, 0.4267, 0.8937], ["N", 0.6328, 0.6475, 0.5044], ["O", 0.5913, 0.6338, 0.9764], ["Zr", 0.8096, 0.2192, 0.6501], ["O", 0.3079, 0.852, 0.7662], ["O", 0.4591, 0.2503, 0.7959], ["Zr", 0.9335, 0.3038, 0.7284], ["O", 0.926, 0.7768, 0.8168], ["O", 0.4981, 0.1815, 0.7066], ["N", 0.6916, 0.3205, 0.8345], ["O", 0.296, 0.6591, 0.5353], ["O", 0.0718, 0.2238, 0.7493], ["O", 0.2936, 0.5436, 0.8065], ["O", 0.5481, 0.6968, 0.8812], ["O", 0.1333, 0.1476, 0.5077], ["Zr", 0.8194, 0.588, 0.7277], ["N", 0.7852, 0.2233, 0.5863], ["O", 0.9246, 0.9121, 0.6105], ["O", 0.1288, 0.532, 0.5193], ["O", 0.1043, 0.0452, 0.9412], ["O", 0.5465, 0.274, 0.5705], ["O", 0.3223, 0.0372, 0.9286], ["O", 0.424, 0.7947, 0.6129], ["Zr", 0.0431, 0.4439, 0.656], ["N", 0.1957, 0.6792, 0.6114], ["O", 0.6217, 0.3206, 0.7417], ["O", 0.2989, 0.5032, 0.953], ["O", 0.8192, 0.1457, 0.8881], ["O", 0.9154, 0.2874, 0.7914], ["O", 0.6102, 0.5008, 0.8841], ["O", 0.5999, 0.4157, 0.6331], ["N", 0.9081, 0.4046, 0.5045], ["O", 0.6172, 0.899, 0.6644], ["O", 0.6422, 0.0359, 0.7246], ["N", 0.5188, 0.4985, 0.7958], ["O", 0.9389, 0.7552, 0.9533], ["O", 0.5244, 0.0446, 0.6181], ["Zr", 0.254, 0.6515, 0.9342], ["O", 0.4232, 0.8858, 0.516], ["O", 0.1438, 0.9882, 0.6668], ["O", 0.6907, 0.7954, 0.9258], ["N", 0.6343, 0.1383, 0.9699], ["O", 0.8337, 0.4291, 0.752], ["O", 0.2249, 0.4769, 0.6636], ["O", 0.8158, 0.1949, 0.7126], ["O", 0.8996, 0.0616, 0.8024], ["N", 0.5924, 0.7027, 0.6953], ["O", 0.0995, 0.4431, 0.8042], ["Zr", 0.6284, 0.1478, 0.5859], ["O", 0.6122, 0.8529, 0.5782], ["N", 0.8232, 0.655, 0.8913], ["O", 0.8112, 0.9381, 0.6824], ["O", 0.7481, 0.5122, 0.9467], ["O", 0.7522, 0.0245, 0.5896], ["Zr", 0.9116, 0.0909, 0.5797], ["O", 0.7379, 0.9553, 0.8706], ["O", 0.7822, 0.9076, 0.7673], ["Zr", 0.2843, 0.3719, 0.6223], ["O", 0.2105, 0.2588, 0.9104], ["Zr", 0.1638, 0.5673, 0.8457], ["O", 0.2664, 0.2142, 0.605], ["Zr", 0.6814, 0.0918, 0.914], ["Zr", 0.4414, 0.0393, 0.89], ["Zr", 0.8414, 0.916, 0.8249], ["O", 0.4435, 0.7019, 0.8055], ["Zr", 0.9378, 0.841, 0.5537], ["O", 0.1232, 0.3624, 0.6078], ["Zr", 0.6096, 0.5752, 0.6548], ["O", 0.2168, 0.0563, 0.7493], ["O", 0.3154, 0.9789, 0.5847], ["Zr", 0.3192, 0.3757, 0.9147], ["N", 0.7678, 0.734, 0.6124], ["O", 0.3675, 0.7342, 0.9591], ["Zr", 0.6642, 0.6308, 0.9203], ["N", 0.0492, 0.4133, 0.7164], ["N", 0.0031, 0.6011, 0.6626], ["N", 0.1143, 0.6276, 0.9711], ["O", 0.934, 0.6069, 0.7737], ["O", 0.3387, 0.1173, 0.8548], ["O", 0.4434, 0.9056, 0.7091]]}, "structure_after_r2scan": {"lattice_angstrom": [[12.697, 0.0, 0.0], [0.0, 12.697, 0.0], [0.0, 0.0, 32.959]], "sites_fractional": [["Ga", 0.0299, 0.0299, 0.4921], ["In", 0.2359, 0.2243, 0.4754], ["Ga", 0.0155, 0.4675, 0.4846], ["In", 0.3003, 0.7783, 0.4888], ["Ga", 0.5032, 0.9808, 0.4897], ["In", 0.8079, 0.3089, 0.4659], ["Ga", 0.5373, 0.5422, 0.4803], ["In", 0.7404, 0.7165, 0.4727], ["Sb", 0.1258, 0.3685, 0.4279], ["Sb", 0.4012, 0.1197, 0.4382], ["Sb", 0.1315, 0.8825, 0.444], ["Sb", 0.394, 0.6366, 0.4329], ["Sb", 0.6215, 0.3848, 0.4341], ["Sb", 0.9, 0.1274, 0.4348], ["Sb", 0.6258, 0.8781, 0.4348], ["Sb", 0.9102, 0.6198, 0.4357], ["Ga", 0.0005, 0.2495, 0.3825], ["In", 0.2546, 0.0016, 0.3885], ["Ga", 0.0096, 0.7576, 0.3883], ["In", 0.2577, 0.5086, 0.3852], ["Ga", 0.5065, 0.2536, 0.3864], ["In", 0.7565, 0.008, 0.3867], ["Ga", 0.5075, 0.7595, 0.3844], ["In", 0.7608, 0.509, 0.386], ["Sb", 0.1164, 0.125, 0.3371], ["Sb", 0.3836, 0.375, 0.3371], ["Sb", 0.1164, 0.625, 0.3371], ["Sb", 0.3836, 0.875, 0.3371], ["Sb", 0.6164, 0.125, 0.3371], ["Sb", 0.8836, 0.375, 0.3371], ["Sb", 0.6164, 0.625, 0.3371], ["Sb", 0.8836, 0.875, 0.3371], ["Ga", 0.0, 0.0, 0.2889], ["In", 0.25, 0.25, 0.2889], ["Ga", 0.0, 0.5, 0.2889], ["In", 0.25, 0.75, 0.2889], ["Ga", 0.5, 0.0, 0.2889], ["In", 0.75, 0.25, 0.2889], ["Ga", 0.5, 0.5, 0.2889], ["In", 0.75, 0.75, 0.2889], ["Sb", 0.1164, 0.375, 0.2408], ["Sb", 0.3836, 0.125, 0.2408], ["Sb", 0.1164, 0.875, 0.2408], ["Sb", 0.3836, 0.625, 0.2408], ["Sb", 0.6164, 0.375, 0.2408], ["Sb", 0.8836, 0.125, 0.2408], ["Sb", 0.6164, 0.875, 0.2408], ["Sb", 0.8836, 0.625, 0.2408], ["Ga", 0.0, 0.25, 0.1926], ["In", 0.25, 0.0, 0.1926], ["Ga", 0.0, 0.75, 0.1926], ["In", 0.25, 0.5, 0.1926], ["Ga", 0.5, 0.25, 0.1926], ["In", 0.75, 0.0, 0.1926], ["Ga", 0.5, 0.75, 0.1926], ["In", 0.75, 0.5, 0.1926], ["Sb", 0.1164, 0.125, 0.1445], ["Sb", 0.3836, 0.375, 0.1445], ["Sb", 0.1164, 0.625, 0.1445], ["Sb", 0.3836, 0.875, 0.1445], ["Sb", 0.6164, 0.125, 0.1445], ["Sb", 0.8836, 0.375, 0.1445], ["Sb", 0.6164, 0.625, 0.1445], ["Sb", 0.8836, 0.875, 0.1445], ["Ga", 0.0048, 0.994, 0.0957], ["In", 0.2588, 0.2406, 0.0941], ["Ga", 0.9903, 0.5049, 0.0981], ["In", 0.244, 0.7588, 0.0951], ["Ga", 0.4914, 0.0005, 0.0916], ["In", 0.7422, 0.2582, 0.0963], ["Ga", 0.5004, 0.4938, 0.0975], ["In", 0.7424, 0.7578, 0.0942], ["Sb", 0.1012, 0.3658, 0.0534], ["Sb", 0.3799, 0.1248, 0.0364], ["Sb", 0.1131, 0.8751, 0.0399], ["Sb", 0.3659, 0.6074, 0.0547], ["Sb", 0.5922, 0.3589, 0.0456], ["Sb", 0.8725, 0.1157, 0.053], ["Sb", 0.5921, 0.861, 0.0423], ["Sb", 0.8745, 0.6231, 0.0479], ["Ga", 0.9754, 0.2517, 0.0085], ["In", 0.2274, 0.0138, 0.9834], ["Ga", 0.0157, 0.7166, 0.9983], ["In", 0.1989, 0.5173, 0.0087], ["Ga", 0.5183, 0.2276, 0.9792], ["In", 0.71, 0.0241, 0.0074], ["Ga", 0.4693, 0.7037, 0.9972], ["In", 0.7018, 0.5197, 0.0093], ["N", 0.0273, 0.1651, 0.8817], ["O", 0.8139, 0.9857, 0.9516], ["N", 0.9728, 0.2459, 0.9541], ["O", 0.4574, 0.4622, 0.5181], ["Zr", 0.8522, 0.3558, 0.5635], ["O", 0.5761, 0.5853, 0.5929], ["N", 0.4372, 0.0376, 0.7768], ["O", 0.9023, 0.323, 0.6647], ["O", 0.5412, 0.0368, 0.5397], ["O", 0.2623, 0.7946, 0.6814], ["N", 0.1444, 0.6548, 0.7327], ["O", 0.7122, 0.7777, 0.8344], ["O", 0.1071, 0.6865, 0.8925], ["Zr", 0.3781, 0.3824, 0.8012], ["O", 0.47, 0.9054, 0.8477], ["Zr", 0.1189, 0.7015, 0.6753], ["Zr", 0.5616, 0.4193, 0.5704], ["O", 0.5478, 0.1468, 0.8832], ["Zr", 0.0405, 0.3202, 0.9032], ["Zr", 0.554, 0.3238, 0.885], ["Zr", 0.556, 0.1525, 0.7645], ["O", 0.2356, 0.32, 0.53], ["O", 0.1509, 0.0928, 0.8229], ["Zr", 0.3029, 0.1255, 0.7959], ["Zr", 0.0795, 0.8223, 0.8524], ["Zr", 0.334, 0.6483, 0.5975], ["Zr", 0.4313, 0.7493, 0.6788], ["Zr", 0.2705, 0.6774, 0.773], ["O", 0.9022, 0.3401, 0.8636], ["Zr", 0.2941, 0.4702, 0.5279], ["Zr", 0.4551, 0.9211, 0.5773], ["Zr", 0.1774, 0.0905, 0.8867], ["Zr", 0.9514, 0.1021, 0.927], ["O", 0.4151, 0.5975, 0.6489], ["N", 0.3826, 0.6403, 0.7262], ["O", 0.0211, 0.8108, 0.701], ["Zr", 0.8703, 0.6049, 0.6259], ["Zr", 0.8052, 0.205, 0.8321], ["Zr", 0.2252, 0.0477, 0.6236], ["Zr", 0.7289, 0.8842, 0.6253], ["Zr", 0.0244, 0.7318, 0.7649], ["Zr", 0.5074, 0.022, 0.681], ["O", 0.9358, 0.4545, 0.9248], ["O", 0.9649, 0.2283, 0.5607], ["Zr", 0.1064, 0.6541, 0.5582], ["Zr", 0.9282, 0.4373, 0.8081], ["Zr", 0.3564, 0.4977, 0.6968], ["O", 0.2993, 0.408, 0.7426], ["O", 0.7057, 0.4161, 0.5533], ["O", 0.7944, 0.7728, 0.53], ["O", 0.2471, 0.2753, 0.7981], ["O", 0.7037, 0.1223, 0.7898], ["O", 0.5624, 0.9582, 0.9157], ["N", 0.695, 0.5882, 0.7707], ["N", 0.1349, 0.7037, 0.8114], ["O", 0.9522, 0.0254, 0.7266], ["Zr", 0.5413, 0.3112, 0.6831], ["O", 0.7841, 0.4841, 0.831], ["Zr", 0.1498, 0.353, 0.7575], ["O", 0.634, 0.193, 0.6499], ["Zr", 0.4482, 0.5746, 0.8512], ["Zr", 0.7897, 0.0432, 0.7444], ["O", 0.3904, 0.3463, 0.6645], ["Zr", 0.6849, 0.8216, 0.7183], ["O", 0.0439, 0.895, 0.7925], ["O", 0.0845, 0.0828, 0.593], ["Zr", 0.9633, 0.6026, 0.9125], ["O", 0.0723, 0.7888, 0.5326], ["Zr", 0.8301, 0.8474, 0.9233], ["Zr", 0.2647, 0.9352, 0.7109], ["N", 0.4501, 0.3, 0.9373], ["N", 0.4006, 0.4043, 0.8642], ["O", 0.3365, 0.0347, 0.6709], ["O", 0.5741, 0.8007, 0.765], ["O", 0.1735, 0.9256, 0.8727], ["O", 0.9602, 0.6712, 0.5798], ["O", 0.1496, 0.4478, 0.8923], ["Zr", 0.8039, 0.6477, 0.8262], ["Zr", 0.661, 0.4169, 0.7871], ["Zr", 0.6607, 0.7049, 0.5632], ["N", 0.9369, 0.9833, 0.5314], ["Zr", 0.6019, 0.8373, 0.8749], ["O", 0.3037, 0.6115, 0.8787], ["Zr", 0.9663, 0.951, 0.673], ["O", 0.7543, 0.5396, 0.6686], ["Zr", 0.445, 0.8801, 0.7841], ["Zr", 0.5339, 0.6321, 0.7582], ["O", 0.9376, 0.8876, 0.8796], ["Zr", 0.1205, 0.22, 0.5656], ["Zr", 0.0543, 0.0557, 0.7777], ["N", 0.3306, 0.4743, 0.5848], ["O", 0.6878, 0.3112, 0.9172], ["O", 0.9075, 0.0951, 0.6444], ["O", 0.8106, 0.7288, 0.717], ["O", 0.5222, 0.4761, 0.7034], ["O", 0.9812, 0.5564, 0.8515], ["O", 0.9093, 0.4604, 0.6037], ["Zr", 0.7809, 0.4239, 0.8946], ["N", 0.6241, 0.6359, 0.5062], ["O", 0.5861, 0.6287, 0.979], ["Zr", 0.7983, 0.2093, 0.6506], ["O", 0.2965, 0.8416, 0.7675], ["O", 0.4459, 0.2401, 0.7953], ["Zr", 0.922, 0.2923, 0.7289], ["O", 0.9156, 0.7627, 0.8185], ["O", 0.4866, 0.1697, 0.7067], ["N", 0.677, 0.3081, 0.8341], ["O", 0.2855, 0.6515, 0.536], ["O", 0.0598, 0.214, 0.7509], ["O", 0.2839, 0.5348, 0.8075], ["O", 0.5372, 0.6884, 0.8825], ["O", 0.1265, 0.1358, 0.5089], ["Zr", 0.8088, 0.5754, 0.7277], ["N", 0.7767, 0.2127, 0.5871], ["O", 0.9156, 0.9021, 0.6117], ["O", 0.1206, 0.5214, 0.5203], ["O", 0.098, 0.0401, 0.9428], ["O", 0.539, 0.2643, 0.5694], ["O", 0.3162, 0.0289, 0.9292], ["O", 0.4146, 0.7858, 0.6139], ["Zr", 0.0338, 0.4335, 0.6571], ["N", 0.1852, 0.6693, 0.6126], ["O", 0.6105, 0.309, 0.7413], ["O", 0.292, 0.4984, 0.9539], ["O", 0.8098, 0.1376, 0.8889], ["O", 0.9019, 0.278, 0.7923], ["O", 0.6006, 0.4921, 0.8848], ["O", 0.5878, 0.4045, 0.6332], ["N", 0.9006, 0.3954, 0.5058], ["O", 0.6045, 0.886, 0.6657], ["O", 0.63, 0.0257, 0.7253], ["N", 0.5091, 0.489, 0.7965], ["O", 0.9268, 0.7453, 0.9525], ["O", 0.5143, 0.0339, 0.6185], ["Zr", 0.2475, 0.6469, 0.9343], ["O", 0.4161, 0.8778, 0.516], ["O", 0.1328, 0.9762, 0.6684], ["O", 0.6849, 0.7842, 0.9266], ["N", 0.6308, 0.1331, 0.9711], ["O", 0.8222, 0.4173, 0.7515], ["O", 0.2124, 0.4622, 0.6644], ["O", 0.8041, 0.1838, 0.7133], ["O", 0.8879, 0.0526, 0.8038], ["N", 0.5817, 0.6907, 0.696], ["O", 0.0902, 0.4322, 0.8054], ["Zr", 0.6187, 0.1376, 0.5859], ["O", 0.6025, 0.8425, 0.5791], ["N", 0.8081, 0.6297, 0.8908], ["O", 0.7996, 0.9266, 0.6838], ["O", 0.7371, 0.5029, 0.949], ["O", 0.7427, 0.0147, 0.5909], ["Zr", 0.9018, 0.0807, 0.5808], ["O", 0.7354, 0.9429, 0.8738], ["O", 0.7722, 0.8963, 0.7684], ["Zr", 0.2723, 0.3594, 0.6224], ["O", 0.2034, 0.2514, 0.9112], ["Zr", 0.1538, 0.5578, 0.8461], ["O", 0.2548, 0.2, 0.6066], ["Zr", 0.6719, 0.0855, 0.9145], ["Zr", 0.4336, 0.0289, 0.8894], ["Zr", 0.8349, 0.9039, 0.8251], ["O", 0.4325, 0.6922, 0.8058], ["Zr", 0.9279, 0.8309, 0.5549], ["O", 0.1117, 0.3481, 0.6089], ["Zr", 0.5983, 0.5623, 0.6553], ["O", 0.2044, 0.0453, 0.7506], ["O", 0.3046, 0.9657, 0.5853], ["Zr", 0.3121, 0.3692, 0.9154], ["N", 0.7592, 0.7263, 0.6137], ["O", 0.362, 0.728, 0.9601], ["Zr", 0.6539, 0.6206, 0.9213], ["N", 0.0361, 0.4036, 0.718], ["N", 0.9906, 0.5905, 0.6652], ["N", 0.1109, 0.6258, 0.9726], ["O", 0.9223, 0.5952, 0.7742], ["O", 0.3291, 0.1092, 0.8556], ["O", 0.4323, 0.8942, 0.711]]}, "definitions": "The barrier for holes is the channel's valence edge less the insulator's, and that for electrons is the insulator's conduction edge less the channel's. By our own rule, the glass's valence edge passes over one filled level for every 20 anions, which in oxides usually puts it 0.2 to 0.7 eV under the highest, and with nitrogen can put it further. Its conduction edge passes over up to as many empty levels that are spread over fewer than ten atoms.", "notes_on_the_results": {"caveats": ["The channel has next to no gap in this calculation, and any that the real one has would lower the barrier for electrons."]}, "run_times": ["r²SCAN and HSE06 on the channel's crystal in our DFT code (8 atoms): 296 s on 16 vCPUs (Intel Xeon).", "melt, quench and vibrations of the glass with PET-MAD, 6 runs (101 atoms): 2,112 to 2,162 s each on 4 vCPUs (AMD EPYC).", "r²SCAN relaxation of the glass in our DFT code, 6 runs (101 atoms): 88 to 740 s each on 16 vCPUs (AMD EPYC).", "levels of the glass in our DFT code, once with HSE06 and twice with dielectric-dependent PBE0, 6 runs (101 atoms): 194 to 850 s each on 16 vCPUs (AMD EPYC, Intel Xeon).", "melt and quench of the insulator on the channel with PET-MAD, 10 runs (265 atoms): 562 to 1,323 s each on 16 vCPUs (AMD EPYC, Intel Xeon).", "r²SCAN relaxation of the stack in our DFT code, 10 runs (265 atoms): 295 to 1,290 s each on 16 vCPUs (AMD EPYC, Intel Xeon)."]}